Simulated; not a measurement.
{"formula": "ScSi", "space_group": "Pnma", "property": "orbital make-up of the electronic states", "method": {"name": "r²SCAN, with Löwdin's projections of the states", "program": "our DFT code", "known_error": "In our tests on 61 crystals, our DFT code and VASP agreed within 0.05 eV on a centre and 1 point on a share nine times in ten, but another choice of orbitals often changes a share by 10 to 60% of itself, and typically moves a centre by 0.1 eV, or by 0.3 for an early metal's d and 0.7 for a metal's p."}, "notes": ["Our DFT code projects the states on free atoms' orbitals, made orthogonal by Löwdin's method, and our own script averages over energy, so counts and shares are approximate.", "A shell's centre is the mean energy of the middle 80% of its filled states, over all its element's atoms, and its marks are the means around their 10% and 90% points. Its count includes its share of the bonds, so a formally empty shell has one too.", "Energies are from the Fermi level, and states are counted down to −17 eV. A shell may have gaps between its marks, so its centre is a mean and needn't be a level. Weight in a distant band can pull a mark far out, and the centre too.", "Densities of states are of both spins, and are converged to about 5%, except beside narrow peaks and in dips. Those at the Fermi level are averaged over about 0.1 eV, so beside a steep edge they take in its tail.", "The rest of the states lies in shells that aren't named, such as most elements' outer s, or in no orbital, as between the atoms. Most metals' empty p shells aren't projected on, so their neighbours' counts and shares take in part of that weight.", "The d shell of Sc is wide enough to take in part of the neighbours' states, so its weight in the filled states and at the Fermi level can be too high."], "structure": {"cell": {"a": 7.393, "b": 3.662, "c": 5.336}, "sites": [["Sc", "4c", 0.1803, 0.25, 0.1178], ["Si", "4c", 0.0396, 0.25, 0.6368]], "relaxed_in": "r²SCAN", "starting_structure": "a calculated one from the Alexandria database"}, "values": {"filled_shells": {"Sc 3d": {"electrons_per_atom": 2.0, "centre_eV": -1.86, "lower_mark_eV": -5.9, "upper_mark_eV": -0.3}, "Si 3p": {"electrons_per_atom": 3.1, "centre_eV": -3.35, "lower_mark_eV": -7.2, "upper_mark_eV": -1.3}}, "states_at_the_fermi_level_per_eV_per_atom": 0.45, "mean_states_per_eV_per_atom_in_ranges_from_the_fermi_level": {"−1.5 to 0 eV": 0.46, "−0.3 to 0 eV": 0.44, "0 to 0.3 eV": 0.51, "0 to 1.5 eV": 0.5}, "shares_at_the_fermi_level_percent": {"Sc 3d": 76, "Si 3p": 15, "the rest": 9}, "states_at_the_fermi_level_per_eV_per_atom_of_its_element": {"Sc 3d": 0.68, "Si 3p": 0.13}}, "ground_state": {"method": "r²SCAN", "program": "our DFT code", "energy_above_hull_meV_per_atom": 6, "magnetic_order": "none"}, "notes_on_the_results": {"notes": ["Within 1.5 eV of the Fermi level the density of states, per eV and atom and averaged over about 0.1 eV, is highest (0.69) at −0.65 eV. Within 1.5 eV of the Fermi level it is lowest (0.26) at −1.20 eV.", "The remaining notes are on the crystal's structure and ground state.", "The crystal lies 6 meV per atom above another structure of this formula, one from the Materials Project in space group Cmcm."]}, "run_times": {"this_property": ["Our DFT code, r²SCAN single point with density of states (8 atoms, 350 k-points, 1,944-point k-mesh for the density of states): 12 s on 16 vCPUs (AMD EPYC)."]}}